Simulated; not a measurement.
{"formula": "Zr2CuSi", "space_group": "P2_1/m", "property": "plasma frequency and Fermi velocity", "method": {"name": "r²SCAN", "program": "The DFT code and BoltzTraP2 26.3.1", "known_error": "In our tests on 28 metals, its plasma frequencies missed the measured ones by 13% in the median and were mostly too high, most of all in the magnets Fe and FeSn, at 1.7 and 2.6 times the measured."}, "notes": ["BoltzTraP2 interpolated the bands from 4142 irreducible k-points. The sums over the Fermi surface are at 300 K, without spin–orbit coupling. The plasma frequency is Drude's, unscreened. All electrons are taken to have one mean free path λ, which isn't calculated. Correlations that make electrons heavier are left out.", "These are the figures of the magnetic order that is given, and can change much with that order."], "values": {"plasma_frequency_eV": 2.69, "rms_fermi_velocity_1e5_m_per_s": 2.98, "resistivity_times_mean_free_path_1e-16_ohm_m2": 21.6, "lowest_plasma_frequency_eV": 1.74, "highest_plasma_frequency_eV": 3.87, "resistivity_times_mean_free_path_along_best_axis_1e-16_ohm_m2": 11.1, "resistivity_times_mean_free_path_along_worst_axis_1e-16_ohm_m2": 46.8}, "structure": {"cell": {"a": 5.383, "b": 3.729, "c": 7.612, "beta": 110.56}, "sites": [["Zr", "2e", 0.2061, 0.25, 0.4228], ["Zr", "2e", 0.2113, 0.25, 0.9321], ["Cu", "2e", 0.642, 0.25, 0.7862], ["Si", "2e", 0.6481, 0.25, 0.2885]], "relaxed_in": "r²SCAN", "starting_structure": "a calculated one from the Alexandria database"}, "ground_state": {"method": "r²SCAN", "program": "dft", "energy_above_hull_meV_per_atom": 46, "magnetic_order": "antiferromagnetic"}, "notes_on_the_results": {"notes": ["The plasma frequency is 3.87 eV along b, 1.94 at 13° from a and 1.74 at 13° from the normal to the ab plane, with a root mean square of 2.69. On their own k-mesh, these sums have 0.56 states per eV and atom at the Fermi level.", "The resistivity times λ is 11.1 × 10⁻¹⁶ Ω m² along b, 35.9 at 3° from a and 46.8 at 3° from the normal to the ab plane, with a harmonic mean of 21.6.", "The remaining notes are on the crystal's structure and ground state.", "Each spin is spread over several atoms or lies between them. The spin density's absolute value adds up to 0.54 μB per formula unit, and the moments within atomic spheres, without their signs, to 0.25. The state that counts as parallel spins has a net moment of 0.37 μB per formula unit. DFT often gives a metal weak moments that the real one lacks, so this one's may not be real."]}, "run_times": {"this_property": ["r²SCAN single point with band energies (16 atoms, 330 k-points, bands at 80 k-points, spin-polarised): 3.6 min on 4 vCPUs (Intel Xeon).", "r²SCAN single point with band energies, 21 runs (16 atoms, 330 k-points, spin-polarised): from 57 s to 5.2 min (both of those: bands at 414 k-points) on 16 vCPUs (Intel Xeon), summing to 45 min.", "BoltzTraP2, band interpolation and Boltzmann transport, 4 runs (16 atoms, 26 bands): from 5 s (80 irreducible k-points) to 19 s (1,475 irreducible k-points) on 4 vCPUs (AMD EPYC), summing to 40 s.", "BoltzTraP2, band interpolation and Boltzmann transport (16 atoms, 26 bands, 4,142 irreducible k-points): 58 s on 32 vCPUs (AMD EPYC).", "Together these used 13 vCPU-hours."]}}